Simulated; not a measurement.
{"formula": "TaV2MoO6", "space_group": "R3", "property": "magnetic ordering temperature, exchange couplings and magnons", "method": {"name": "r²SCAN linear response, with a classical Monte Carlo", "program": "The DFT code and UppASD 6.0.2"}, "notes": ["These values belong to the calculated collinear order, which may well not be the real one, and another order would have others.", "The spins are turned slightly, with all the electrons free to relax, and the energy is mapped on E = −Σ J e·e over pairs of unit vectors, so a positive J favours parallel spins.", "The magnons are from linear spin-wave theory without anisotropy.", "The response leaves out the U with which the crystal was relaxed.", "The Curie–Weiss temperature is much rougher than an ordering temperature, and can have the wrong sign where couplings compete.", "A coupling's neighbours are the number of such pairs that an atom of its first site has, on average.", "With the same couplings, quantum spins S would have mean-field and Curie–Weiss temperatures (S + 1)/S times as large as these classical ones.", "An element's sites are numbered as they come in the structure.", "The values leave out spin–orbit coupling.", "The remaining notes are on the crystal's structure and ground state.", "The gap in r²SCAN+U may be too narrow, but a U on Mo or W can also open a gap in a crystal that is really a metal.", "r²SCAN+U can choose the wrong magnetic order, or give one to a crystal that really has none."], "caution": "The crystal's structure or ground state is in some doubt; see the notes after the results.", "values": {"neel_temperature_K": 472, "mean_field_temperature_K": 1130, "curie_weiss_temperature_K": -992, "model_keeps_the_order": true, "magnon_bandwidth_meV": 289, "fastest_magnon_speed_km_per_s": 17, "slowest_magnon_speed_km_per_s": 6.2, "mean_spins_with_what_they_induce_μB": {"V1": 2.58, "V2": 2.64, "Mo": 2.41}, "chief_couplings": [{"pair": "V2–Mo", "distance_Å": 2.76, "neighbours": 1, "spins": "opposed", "J_meV": -126.3}, {"pair": "V2–Mo", "distance_Å": 3.66, "neighbours": 3, "spins": "parallel", "J_meV": 1.3}, {"pair": "V1–Mo", "distance_Å": 3.01, "neighbours": 3, "spins": "opposed", "J_meV": -90.5}, {"pair": "V1–V2", "distance_Å": 3.85, "neighbours": 3, "spins": "parallel", "J_meV": 3.8}, {"pair": "V1–V2", "distance_Å": 3.85, "neighbours": 3, "spins": "opposed", "J_meV": -2.3}, {"pair": "V1–V1", "distance_Å": 5.18, "neighbours": 6, "spins": "parallel", "J_meV": -3.0}, {"pair": "Mo–Mo", "distance_Å": 5.18, "neighbours": 6, "spins": "parallel", "J_meV": -2.3}]}, "structure": {"cell": {"a": 5.182, "c": 14.574}, "sites": [["Ta", "3a", 0, 0, 0], ["V", "3a", 0, 0, 0.1906], ["V", "3a", 0, 0, 0.6913], ["Mo", "3a", 0, 0, 0.5022], ["O", "9b", 0.0084, 0.7016, 0.0916], ["O", "9b", 0.0193, 0.3326, 0.5979]], "relaxed_in": "r²SCAN+U (U = 1 eV on V and 2.7 eV on Mo)", "starting_structure": "a calculated one from the Alexandria database"}, "ground_state": {"method": "r²SCAN+U", "program": "dft", "energy_above_hull_meV_per_atom": 69, "magnetic_order": "antiferromagnetic", "kind_of_order_is_decided_in_this_method": false}, "notes_on_the_results": {"notes": ["In this calculation it is an insulator.", "All of one atom's couplings add up to: V1 +273, V2 +140, Mo +385 meV. In such a sum each counts as positive where it favours this order. The model fades them out between 7 and 14 Å, and each sum is of the faded ones, though the chief couplings are given whole. In the model, parallel spins lie 266 meV per spin above this order, with the structure held.", "In the model this order is stable against every small turn, so no spiral, canting or other order lies lower.", "The response is on a k-mesh of 98 points, with a smearing of 0.05 eV.", "Moments on 4d and 5d elements, here Mo, often shrink when they're turned far, which this model leaves out.", "The remaining notes are on the crystal's structure and ground state.", "The lowest calculated mixture of competing phases rests on the fitted energy of Mo, with which that metal's compounds are usually off by 0.1 eV for each of its atoms, and seldom by over 0.3. Alloys and other metal-rich compounds of Mo are left out in r²SCAN+U, and one of them might lower the mixture.", "The magnetic order is undecided, since the runs disagree on how the lowest states rank."]}, "run_times": {"this_property": ["r²SCAN single point (20 atoms, 81 k-points, spin-polarised, light settings): 15 s on 4 vCPUs (AMD EPYC).", "r²SCAN single point with exchange couplings (20 atoms, 98 k-points, spin-polarised): 99 s on 16 vCPUs (Intel Xeon).", "UppASD, classical Heisenberg Monte Carlo temperature scan with the model's ground state and spin waves (6 spins and 936 couplings per cell, supercells of some thousands of spins): 8.4 min on 2 vCPUs (Intel Xeon).", "Together these used 44 vCPU-minutes."]}}